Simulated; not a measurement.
{"property": "formation energy and charge levels of a defect in a 2D semiconductor or insulator", "host": "monolayer WSe₂ (2H)", "formula": "WSe2", "defect": "Pd on a site of W beside an adatom of H", "symbol": "Pd_W–H_ad", "series": ["Atoms on a site of W, beside an adatom of H, in monolayer WSe₂, with what is put in changing", "Monolayers with Pd on the site of a cation beside H as an adatom, with the host changing"], "method": "Plane-wave PAW DFT in our DFT code, on a free-standing monolayer that repeats only in its plane, with no symmetry and no vibrations. r²SCAN+rVV10 made 110 rough relaxations in a cell of 48 sites at one k-point, from different sites, remade bonds, random moves and net spins, and from the lowest neutral shapes among 120 relaxations in a learned potential. The search had no starts from the learned potential PET-MAD. In 3,051 other cases its starts gave a neutral form over 0.1 eV (4% of a typical gap) below the other first starts' in 1.0%, and such a form of another defect in 2.4%. That test covered only neutral states. r²SCAN+rVV10 relaxed the lowest few at each charge in the main cell of 108 sites at Γ, and HSE06, which has no dispersion here, relaxed the lowest few of those, and each charge's shape at the next. r²SCAN+rVV10 also tried HSE06's lowest. rev-vdW-DF2 relaxed only r²SCAN+rVV10's lowest, or failing that HSE06's. Each of these three functionals has its own lattice, which is held. Forces were brought under 0.025 eV/Å. The charges from −2 to +2 were tried. The screened hybrid is a single point on HSE06's structure. It is r²SCAN with a share of exact exchange that follows the sheet's calculated screening, from 6% at short range to 100% at long range. Spin–orbit coupling is only in the values that name it, which are single points with any moment along the normal. Each listed charge's lowest state in the main cell was tested by our DFT code's search for lower electronic states. A charged cell is corrected to a lone defect by our own form of the dielectric-slab correction (after Komsa and others, Phys. Rev. X 4, 031044), with r²SCAN+rVV10's static polarisabilities and the far atoms' potentials.", "lab_check_and_known_error": "This kind missed its lab check for levels, sites and ionisation energies, and passed it for the type of doping. The levels were measured by tunnelling in Mo and W dichalcogenides on substrates, while these sheets are free, and are themselves uncertain by 0.1 to 0.35 eV. With spin–orbit shifts added, HSE06's one-electron levels missed 21 measured depths by 0.30 eV on average (14% of the gap, against a mark of 10%), mostly by being shallower, and ordered 87% of clearly different pairs rightly. Its charge transition levels missed 12 by 0.29 eV (15%), the screened hybrid's by 0.27 (14%), and both ordered only 55% rightly. HSE06 had the measured type of doping in 24 of 26 cases, and the site, shape or spin in 10 of 14, some of them measured on thicker crystals, and two hosts' ionisation energies missed by 3% on average. Before doubtful measurements were set aside those were 25 of 29, 10 of 15 and, for three hosts, 6%. No formation energy was checked against a measurement. In r²SCAN+rVV10, and mostly in Mo and W dichalcogenides, a cell about twice as large moved formation energies and levels by 0.02 eV on average (under 1% of the mean energy or gap), though a shallow carrier's can move by 0.2. In that functional VASP repeated 49 formation energies to 0.02 eV on average (0.7% of their mean size), and 99 levels to under 0.01 eV (0.3% of the gap). In 59 cases from across this kind, a search with three times the starts found an HSE06 state that was over 0.1 eV lower (4% of a typical gap) at 10 of 195 charges, by up to 0.85 eV, though at none in a Mo or W dichalcogenide.", "definitions": "A defect counts as named while its guests stay near their sites and no other atom leaves its own by most of a bond. Other defects of the same atoms, such as swaps, weren't searched in full. Charge transition levels are thermodynamic, between the lowest shapes and spins found at each charge, and include the weakly screened energy of charging a sheet in vacuum. Of the band gaps, only the screened hybrid's and G₀W₀'s have that energy too, so a level just beyond another method's edge (a negative depth) can be inside a free sheet's gap. The screened hybrid's depths can be a few tenths of an eV too large, as its gap is mostly wider than G₀W₀'s and lacks spin–orbit coupling. A substrate or a dielectric would narrow the gap, and make donors and acceptors shallower. A carrier spreads over the cell if its mean weight on the outer half of the atoms is over 60% of that on all. A charge that is only such a carrier isn't counted, and a method that doesn't hold a charge has no value for its levels. A defect that is positive at mid-gap acts as a donor, and one that is negative as an acceptor, while a neutral one may still be a deep trap. There two charges are given where a level lies within 0.1 eV, and a neutral defect's spread carrier counts as given up. The screening length is 2π times the in-plane polarisability. One-electron levels are Kohn–Sham eigenvalues above that method's valence band, aligned by the far atoms with no charge correction. They're among the ten bands on either side of the last filled one, less those that spread over the cell. Without spin or spin–orbit coupling each holds two electrons. HSE06's solid reservoirs have r²SCAN+rVV10's cells, which are scaled to its own minimum unless they hold layers, chains or molecules. In a limit that is rich in one of the host's elements, the monolayer sets the other's, and no further compound is considered. A method in which the monolayer is unstable against its elements has no such limits. Heights count from the bent sheet, and nearest atoms are in Å from the defect's middle, with z along the normal. Moments are Hirshfeld's. A small v is a vacancy.", "notes": ["HSE06 suits metals poorly, so its formation energies that rest on metallic Pd are less sure, though the levels don't rest on that. In HSE06, r²SCAN+rVV10 and rev-vdW-DF2 that metal has a cohesion of about 3.0, 4.4 and 4.0 eV an atom.", "Pd_W–H_ad(+1) has another spin within 0.05 eV in HSE06, so its spin is undecided.", "Pd_W–H_ad(+1) has opposed moments in HSE06, which favours them, so it may be a broken-symmetry stand-in for the true spin state. Its largest moment is 0.4 μB there, and 0.3 in r²SCAN+rVV10.", "In HSE06 the level to the charge +2 lies well inside the valence band, and isn't listed."], "host_values": {"lattice_constants_Å": {"HSE06": [3.287], "r²SCAN+rVV10": [3.299], "rev-vdW-DF2": [3.304]}, "bonds_in_HSE06_Å": {"W–Se": [2.52]}, "band_gap_eV": {"HSE06": 2.08, "screened hybrid": 2.58, "r²SCAN+rVV10": 1.7, "rev-vdW-DF2": 1.6, "r²SCAN+rVV10 with spin–orbit coupling": 1.41, "G₀W₀ from r²SCAN, on HSE06's structure": 2.35}, "valence_band_from_the_vacuum_eV": {"HSE06": -5.47, "screened hybrid": -5.77, "r²SCAN+rVV10": -5.34, "rev-vdW-DF2": -5.31, "r²SCAN+rVV10 with spin–orbit coupling": -5.09}, "static_screening_length_in_r²SCAN+rVV10_Å": 44.1, "formation_energy_eV_per_formula_unit": {"HSE06": -1.94, "r²SCAN+rVV10": -1.62, "rev-vdW-DF2": -1.48}}, "formation_energy_when_neutral_eV": {"from fcc Pd, H₂ gas and bcc W": {"HSE06": 3.58, "r²SCAN+rVV10": 3.5, "rev-vdW-DF2": 3.43}, "on the two limits": "They are lower bounds, since a guest's own compounds with the host's elements may form first, which can raise them by several eV.", "W-rich, with Pd from fcc Pd and H from H₂ gas": {"HSE06": 3.58, "r²SCAN+rVV10": 3.5, "rev-vdW-DF2": 3.43}, "Se-rich, with Pd from fcc Pd and H from H₂ gas": {"HSE06": 1.64, "r²SCAN+rVV10": 1.88, "rev-vdW-DF2": 1.95}}, "energy_to_part_it_into_its_two_neutral_defects_eV": {"HSE06": 2.18, "r²SCAN+rVV10": 2.07, "rev-vdW-DF2": 2.02}, "charge_with_the_Fermi_level_at_mid_gap": {"HSE06": "0", "screened hybrid": "0", "r²SCAN+rVV10": "0", "rev-vdW-DF2": "0"}, "charges_stable_within_the_gap": {"HSE06": [1, 0, -1], "screened hybrid": [1, 0, -1]}, "charge_transition_levels": [{"transition": "(+1/0)", "from_the_vacuum_eV": {"HSE06": -4.98, "screened hybrid": -5.0, "r²SCAN+rVV10": -5.02, "rev-vdW-DF2": -5.11, "r²SCAN+rVV10 with spin–orbit coupling": -4.99}, "above_the_valence_band_eV": {"HSE06": 0.49, "screened hybrid": 0.77, "r²SCAN+rVV10": 0.33, "rev-vdW-DF2": 0.2, "r²SCAN+rVV10 with spin–orbit coupling": 0.1}, "below_the_conduction_band_eV": {"HSE06": 1.58, "screened hybrid": 1.81, "r²SCAN+rVV10": 1.38, "rev-vdW-DF2": 1.4, "r²SCAN+rVV10 with spin–orbit coupling": 1.32}}, {"transition": "(0/-1)", "from_the_vacuum_eV": {"HSE06": -4.12, "screened hybrid": -4.14, "r²SCAN+rVV10": -4.16, "rev-vdW-DF2": -4.22, "r²SCAN+rVV10 with spin–orbit coupling": -4.14}, "above_the_valence_band_eV": {"HSE06": 1.35, "screened hybrid": 1.62, "r²SCAN+rVV10": 1.18, "rev-vdW-DF2": 1.09, "r²SCAN+rVV10 with spin–orbit coupling": 0.95}, "below_the_conduction_band_eV": {"HSE06": 0.73, "screened hybrid": 0.95, "r²SCAN+rVV10": 0.52, "rev-vdW-DF2": 0.51, "r²SCAN+rVV10 with spin–orbit coupling": 0.47}}, {"transition": "(-1/-2)", "from_the_vacuum_eV": {"HSE06": -2.97, "screened hybrid": -3.0, "r²SCAN+rVV10": -3.05, "rev-vdW-DF2": -3.07, "r²SCAN+rVV10 with spin–orbit coupling": -3.04}, "above_the_valence_band_eV": {"HSE06": 2.51, "screened hybrid": 2.76, "r²SCAN+rVV10": 2.3, "rev-vdW-DF2": 2.24, "r²SCAN+rVV10 with spin–orbit coupling": 2.05}, "below_the_conduction_band_eV": {"HSE06": -0.43, "screened hybrid": -0.19, "r²SCAN+rVV10": -0.6, "rev-vdW-DF2": -0.64, "r²SCAN+rVV10 with spin–orbit coupling": -0.64}}], "agreement_of_the_methods": "HSE06, r²SCAN+rVV10 and rev-vdW-DF2 agree on the sign of the formation energy from the elements, and span 0.15 eV, or 4% of the largest. HSE06, screened hybrid, r²SCAN+rVV10 and rev-vdW-DF2 agree on its charge at mid-gap. From the vacuum, the 4 functionals' (+1/0) levels span 0.13 eV, or 6% of HSE06's gap. From the vacuum, the 4 functionals' (0/-1) levels span 0.10 eV, or 5% of HSE06's gap. From the vacuum, the 4 functionals' (-1/-2) levels span 0.10 eV, or 5% of HSE06's gap.", "states": [{"charge": 1, "method": "HSE06", "net_spin_μB": 0, "structure": "One Pd lies 0.18 Å along the normal and 0.59 Å sideways from a site of W, with 5 Se at 2.43 (×2), 2.45 (×2) and 2.63 Å and 4 W at 2.89 (×2) and 3.47 (×2) Å. From it, that site's other neighbours are 1 Se at 3.26 Å. One H lies 1.19 Å beyond the sheet's outer plane of atoms, leaning from its nearest atom, with 1 Se at 1.48 Å. The Pd and the H are 4.73 Å apart.", "largest_moments_μB": ["W -0.39", "W 0.39", "W -0.30", "W 0.30"], "Bader_charges_e": ["Pd +0.05", "H -0.08"], "one_electron_levels_in_the_gap_eV": {"HSE06": ["0.18: up, filled, 61% on W, 35% on Se", "1.13: up, empty, 61% on W, 35% on Se", "1.31: up, empty, 51% on W, 37% on Se, 12% on Pd", "1.73: up, empty, 63% on Se, 26% on Pd, 11% on W", "0.18: down, filled, 61% on W, 35% on Se", "1.13: down, empty, 61% on W, 35% on Se", "1.31: down, empty, 51% on W, 37% on Se, 12% on Pd", "1.73: down, empty, 63% on Se, 26% on Pd, 11% on W"], "r²SCAN+rVV10 with spin–orbit coupling": ["0.02 (×2): filled", "0.52 (×2): empty", "0.73 (×2): empty", "1.01 (×2): empty"]}, "charge_correction_eV": 0.75, "nearest_atoms": ["Pd 1.55 0.89 -0.17", "H -1.55 -0.89 2.93", "Se -0.68 -0.39 1.84", "Se -0.50 -0.29 -1.31", "Se 2.82 -0.46 -1.74", "Se 1.01 2.67 -1.74", "Se 1.02 2.55 1.55", "Se 2.72 -0.39 1.55", "Se -2.30 -3.27 1.75", "Se -3.98 -0.36 1.75", "W 2.67 3.56 -0.07", "W 4.42 0.54 -0.07", "W -2.35 0.61 0.12", "W -0.65 -2.34 0.12", "W -0.68 3.55 -0.01", "W 2.73 -2.36 -0.01", "Se 4.34 2.50 -1.70", "Se 4.31 2.49 1.58", "Se -2.26 2.56 1.70", "Se 1.08 -3.24 1.70"], "next_states_found": [{"higher_by_eV": {"HSE06": 0.01}, "net_spin_μB": 2, "structure": "One Pd lies 0.18 Å along the normal and 0.58 Å sideways from a site of W, with 5 Se at 2.42 (×2), 2.45 (×2) and 2.64 Å and 4 W at 2.90 (×2) and 3.47 (×2) Å. From it, that site's other neighbours are 1 Se at 3.25 Å. One H lies 1.19 Å beyond the sheet's outer plane of atoms, leaning from its nearest atom, with 1 Se at 1.48 Å. The Pd and the H are 4.73 Å apart."}, {"higher_by_eV": {"HSE06": 0.17}, "net_spin_μB": 0, "structure": "One Pd lies 0.16 Å along the normal and 0.58 Å sideways from a site of W, with 5 Se at 2.44 (×3), 2.46 and 2.62 Å and 4 W at 2.87, 2.95, 3.29 and 3.58 Å. From it, that site's other neighbours are 1 Se at 3.25 Å. One H lies 1.19 Å beyond the sheet's outer plane of atoms, leaning from its nearest atom, with 1 Se at 1.48 Å. The Pd and the H are 4.71 Å apart."}]}, {"charge": 0, "method": "HSE06", "net_spin_μB": 1, "structure": "One Pd lies 0.17 Å along the normal and 0.63 Å sideways from a site of W, with 5 Se at 2.42 (×2), 2.44 (×2) and 2.64 Å and 4 W at 2.85, 2.88, 3.43 and 3.55 Å. From it, that site's other neighbours are 1 Se at 3.24 Å. One H lies 1.17 Å beyond the sheet's outer plane of atoms, leaning from its nearest atom, with 1 Se at 1.48 Å. The Pd and the H are 4.71 Å apart.", "largest_moments_μB": ["W 0.34", "W 0.31", "Se 0.12", "W 0.09", "W -0.06", "Pd 0.05"], "Bader_charges_e": ["Pd +0.06", "H -0.10"], "one_electron_levels_in_the_gap_eV": {"HSE06": ["0.29: up, filled, 61% on W, 35% on Se", "0.55: up, filled, 59% on W, 36% on Se, 5% on Pd", "1.45: up, empty, 50% on W, 38% on Se, 12% on Pd", "1.88: up, empty, 62% on Se, 26% on Pd, 12% on W", "0.54: down, filled, 63% on W, 34% on Se", "1.28: down, empty, 61% on W, 34% on Se, 5% on Pd", "1.54: down, empty, 45% on W, 42% on Se, 13% on Pd", "1.91: down, empty, 62% on Se, 26% on Pd, 12% on W"], "r²SCAN+rVV10 with spin–orbit coupling": ["0.12: filled", "0.34 (×2): filled", "0.65: empty", "0.86: empty", "0.93: empty", "1.17 (×2): empty"]}, "nearest_atoms": ["Pd 1.53 0.93 -0.17", "H -1.53 -0.93 2.89", "Se -0.65 -0.43 1.81", "Se -0.49 -0.32 -1.33", "Se 2.75 -0.50 -1.71", "Se 0.99 2.69 -1.76", "Se 1.00 2.56 1.56", "Se 2.64 -0.41 1.53", "Se -2.30 -3.29 1.74", "Se -3.97 -0.39 1.74", "W 2.65 3.55 -0.07", "W 4.38 0.49 -0.06", "W -2.34 0.57 0.10", "W -0.61 -2.40 0.12", "W 2.65 -2.43 0.00", "W -0.70 3.53 -0.02", "Se 4.30 2.47 -1.70", "Se 4.27 2.46 1.57", "Se 1.06 -3.32 1.74", "Se -2.27 2.51 1.69"], "next_states_found": [{"higher_by_eV": {"HSE06": 0.21}, "net_spin_μB": 3, "structure": "One Pd lies 0.15 Å along the normal and 0.61 Å sideways from a site of W, with 5 Se at 2.44 (×4) and 2.73 Å and 4 W at 2.89 (×2) and 3.46 (×2) Å. From it, that site's other neighbours are 1 Se at 3.26 Å. One H lies 1.18 Å beyond the sheet's outer plane of atoms, leaning from its nearest atom, with 1 Se at 1.48 Å. The Pd and the H are 4.73 Å apart."}]}, {"charge": -1, "method": "HSE06", "net_spin_μB": 0, "structure": "One Pd lies 0.19 Å along the normal and 0.66 Å sideways from a site of W, with 5 Se at 2.41 (×2), 2.43 (×2) and 2.62 Å and 4 W at 2.85 (×2) and 3.52 (×2) Å. From it, that site's other neighbours are 1 Se at 3.23 Å. One H lies 1.15 Å beyond the sheet's outer plane of atoms, leaning from its nearest atom, with 1 Se at 1.49 Å. The Pd and the H are 4.71 Å apart.", "Bader_charges_e": ["Pd +0.07", "H -0.12"], "one_electron_levels_in_the_gap_eV": {"HSE06": ["0.55: filled, 63% on W, 34% on Se", "0.80: filled, 59% on W, 36% on Se, 5% on Pd", "1.69: empty, 45% on W, 42% on Se, 13% on Pd", "2.07: empty, 59% on Se, 24% on Pd, 17% on W"], "r²SCAN+rVV10 with spin–orbit coupling": ["0.36 (×2): filled", "0.58 (×2): filled", "1.07 (×2): empty", "1.33 (×2): empty"]}, "charge_correction_eV": 0.73, "nearest_atoms": ["Pd 1.55 0.89 -0.20", "H -1.55 -0.89 2.87", "Se -0.67 -0.39 1.78", "Se -0.50 -0.29 -1.33", "Se 0.92 2.64 -1.74", "Se 2.75 -0.53 -1.74", "Se 0.94 2.49 1.52", "Se 2.63 -0.44 1.52", "Se -2.33 -3.28 1.74", "Se -4.00 -0.38 1.74", "W 4.36 0.48 -0.08", "W 2.59 3.53 -0.08", "W -2.39 0.63 0.11", "W -0.65 -2.38 0.11", "W -0.80 3.51 -0.01", "W 2.64 -2.45 -0.01", "Se 4.25 2.46 -1.70", "Se 4.22 2.44 1.56", "Se -2.35 2.53 1.72", "Se 1.02 -3.30 1.72"], "next_states_found": [{"higher_by_eV": {"HSE06": 0.2}, "net_spin_μB": 2, "structure": "One Pd lies 0.15 Å along the normal and 0.67 Å sideways from a site of W, with 5 Se at 2.42 (×4) and 2.72 Å and 4 W at 2.85 (×2), 3.46 and 3.54 Å. From it, that site's other neighbours are 1 Se at 3.26 Å. One H lies 1.17 Å beyond the sheet's outer plane of atoms, leaning from its nearest atom, with 1 Se at 1.49 Å. The Pd and the H are 4.72 Å apart."}, {"higher_by_eV": {"HSE06": 0.26}, "net_spin_μB": 0, "structure": "One Pd lies 0.20 Å along the normal and 0.67 Å sideways from a site of W, with 5 Se at 2.41 (×2), 2.44 (×2) and 2.59 Å and 4 W at 2.85 (×2) and 3.52 (×2) Å. From it, that site's other neighbours are 1 Se at 3.58 Å. One H lies 1.71 Å along the normal and 0.72 Å sideways from a site of W, with 1 Se at 1.48 Å. The Pd and the H are 2.40 Å apart."}]}, {"charge": -2, "method": "HSE06", "net_spin_μB": 1, "structure": "One Pd lies 0.14 Å along the normal and 0.70 Å sideways from a site of W, with 5 Se at 2.42 (×4) and 2.79 Å and 4 W at 2.83 (×2) and 3.53 (×2) Å. From it, that site's other neighbours are 1 Se at 3.23 Å. One H lies 1.13 Å beyond the sheet's outer plane of atoms, leaning from its nearest atom, with 1 Se at 1.49 Å. The Pd and the H are 4.69 Å apart.", "largest_moments_μB": ["W 0.19", "W 0.19", "Pd 0.16", "Se 0.07", "W 0.06", "W 0.06"], "Bader_charges_e": ["Pd +0.08", "H -0.13"], "one_electron_levels_in_the_gap_eV": {"HSE06": ["0.71: up, filled, 63% on W, 34% on Se", "0.96: up, filled, 58% on W, 36% on Se, 5% on Pd", "1.26: up, filled, 45% on W, 43% on Se, 12% on Pd", "0.78: down, filled, 62% on W, 35% on Se", "1.03: down, filled, 56% on W, 39% on Se, 5% on Pd", "1.86: down, empty, 49% on W, 38% on Se, 12% on Pd"], "r²SCAN+rVV10 with spin–orbit coupling": ["0.49: filled", "0.54: filled", "0.71: filled", "0.77: filled", "0.99: filled", "1.23: empty"]}, "charge_correction_eV": 2.96, "nearest_atoms": ["Pd 1.57 0.90 -0.15", "H -1.57 -0.90 2.84", "Se -0.70 -0.41 1.73", "Se -0.60 -0.35 -1.38", "Se 0.92 2.50 1.55", "Se 2.63 -0.45 1.55", "Se 0.90 2.62 -1.72", "Se 2.72 -0.53 -1.72", "Se -2.37 -3.29 1.73", "Se -4.04 -0.41 1.73", "W 4.36 0.49 -0.06", "W 2.60 3.54 -0.06", "W -2.44 0.58 0.08", "W -0.72 -2.40 0.08", "W -0.79 3.52 -0.01", "W 2.65 -2.45 -0.01", "Se 4.24 2.45 -1.69", "Se 4.22 2.44 1.58", "Se 0.99 -3.29 1.69", "Se -2.35 2.50 1.69"], "next_states_found": [{"higher_by_eV": {"HSE06": 0.21}, "net_spin_μB": 1, "structure": "One Pd lies 0.17 Å along the normal and 0.72 Å sideways from a site of W, with 5 Se at 2.42 (×2), 2.43 (×2) and 2.72 Å and 4 W at 2.83 (×2) and 3.52 (×2) Å. From it, that site's other neighbours are 1 Se at 3.59 Å. One H lies 1.60 Å along the normal and 0.73 Å sideways from a site of W, with 1 Se at 1.49 Å. The Pd and the H are 2.32 Å apart."}]}], "lowest_neutral_shapes_of_the_search": [{"method": "r²SCAN+rVV10, roughly, in the small cell", "above_the_lowest_eV": 0.0, "net_spin_μB": 1, "structure": "One Pd lies 0.18 Å along the normal and 0.63 Å sideways from a site of W, with 5 Se at 2.44 (×4) and 2.65 Å and 4 W at 2.85, 2.87, 3.44 and 3.54 Å. From it, that site's other neighbours are 1 Se at 3.25 Å. One H lies 1.18 Å beyond the sheet's outer plane of atoms, leaning from its nearest atom, with 1 Se at 1.49 Å. The Pd and the H are 4.72 Å apart."}, {"method": "r²SCAN+rVV10, roughly, in the small cell", "above_the_lowest_eV": 0.25, "net_spin_μB": 1, "structure": "One Pd lies 0.19 Å along the normal and 0.65 Å sideways from a site of W, with 5 Se at 2.42 (×2), 2.46 (×2) and 2.63 Å and 4 W at 2.84, 2.87, 3.44 and 3.54 Å. From it, that site's other neighbours are 1 Se at 3.59 Å. One H lies 1.66 Å along the normal and 0.77 Å sideways from a site of W, with 1 Se at 1.48 Å. The Pd and the H are 2.37 Å apart."}], "run_times": ["r²SCAN+rVV10 single point in our DFT code (48 atoms): 18 s on 4 vCPUs (AMD EPYC).", "r²SCAN+rVV10 rough relaxations of the search, up to eight in turn, in our DFT code, 19 runs (49 atoms): 166 to 2,519 s each on 4 vCPUs (AMD EPYC 9755).", "relaxations with a learned potential, and not DFT (49 atoms): 4 s on one shared H100.", "r²SCAN+rVV10 single point in our DFT code, 7 runs (108 to 109 atoms): 47 to 312 s each on 16 vCPUs (AMD EPYC, AMD EPYC 9755).", "r²SCAN+rVV10 relaxation in our DFT code, 15 runs (109 atoms): 189 to 540 s each on 16 vCPUs (AMD EPYC 9755, Intel Xeon 6975P-C).", "HSE06 single point in our DFT code (108 atoms): 17 s on one H200.", "HSE06 relaxation in our DFT code, 19 runs (109 atoms): 18 to 52 s each on one H100.", "HSE06 search for a lower electronic state in our DFT code, 5 runs (109 atoms): 69 to 102 s each on one H100.", "r²SCAN+rVV10 search for a lower electronic state in our DFT code, 6 runs (109 atoms): 644 to 2,716 s each on 16 vCPUs (AMD EPYC 9755, Intel Xeon 6975P-C).", "screened hybrid single point in our DFT code (108 atoms): 36 s on one H200.", "screened hybrid single point with a search for a lower electronic state in our DFT code, 5 runs (109 atoms): 67 to 182 s each on one H100.", "rev-vdW-DF2 single point in our DFT code (108 atoms): 42 s on 16 vCPUs (AMD EPYC).", "rev-vdW-DF2 relaxation with a search for a lower electronic state in our DFT code, 5 runs (109 atoms): 182 to 702 s each on 16 vCPUs (AMD EPYC 9755, Intel Xeon 6975P-C).", "r²SCAN+rVV10 spin–orbit single point in our DFT code (108 atoms): 15 s on one H200.", "r²SCAN+rVV10 spin–orbit single point with a search for a lower electronic state in our DFT code, 5 runs (109 atoms): 25 to 62 s each on one H100."]}